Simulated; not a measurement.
{"formula": "MgSe", "space_group": "Pmmn", "property": "effective masses", "method": {"name": "r²SCAN+rVV10 without spin–orbit coupling or phonons, as the bare bands' conductivity masses, averaged over each edge's carriers at 300 K", "program": "The DFT code and BoltzTraP2 26.3.1", "known_error": "In our tests against HSE06 with spin–orbit coupling, r²SCAN's mean masses were 8% off for the electrons of 12 semiconductors and 13% off for the holes of nine, which were mostly too light."}, "notes": ["A carrier's mass is the harmonic mean over directions.", "The distance to the next band is the least at one k-point, among the states within 0.1 eV of the edge.", "The remaining notes are on the crystal's structure and ground state.", "The gap in r²SCAN+rVV10 is typically 20 to 30% too narrow, by our tests."], "structure": {"origin_choice": 2, "cell": {"a": 4.213, "b": 13.023, "c": 6.063}, "sites": [["Mg", "2a", 0.25, 0.25, 0.0686], ["Mg", "4e", 0.25, 0.599, 0.4368], ["Se", "2b", 0.25, 0.75, 0.1693], ["Se", "4e", 0.25, 0.0923, 0.3188]], "relaxed_in": "r²SCAN+rVV10", "starting_structure": "a calculated one from the Alexandria database"}, "values": {"electron_mass_mₑ": 0.24, "electron_masses_by_direction_mₑ": {"along b": 0.23, "along a": 0.24, "along c": 0.26}, "electron_density_of_states_mass_mₑ": 0.24, "effective_density_of_conduction_states_at_300_K_per_cm3": 2.9e+18, "conduction_bottom_at": "Γ", "distance_to_the_next_conduction_band_eV": 0.61, "hole_mass_mₑ": 1.5, "hole_masses_by_direction_mₑ": {"along a": 0.58, "along c": 3.7, "along b": 16}, "hole_density_of_states_mass_mₑ": 2.9, "effective_density_of_valence_states_at_300_K_per_cm3": 1.2e+20, "valence_top_at": "Γ", "distance_to_the_next_valence_band_eV": 0.0}, "ground_state": {"method": "r²SCAN+rVV10", "program": "dft", "energy_above_hull_meV_per_atom": 100, "magnetic_order": "none"}, "notes_on_the_results": {"notes": ["The remaining notes are on the crystal's structure and ground state.", "The crystal lies 100 meV per atom above another structure of this formula, a measured one (COD 9008673) in space group Fm-3m."]}, "run_times": {"this_property": ["r²SCAN+rVV10 single point with band energies, 6 runs (12 atoms, 30 k-points): from 5 s (bands at 42 k-points) to 31 s (bands at 320 k-points) on 16 vCPUs, summing to 91 s.", "BoltzTraP2, band interpolation and Boltzmann transport (12 atoms, 8 bands, 489 irreducible k-points): 22 s on 4 vCPUs (AMD EPYC).", "Together these used 26 vCPU-minutes."]}}